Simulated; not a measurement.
{"material": "amorphous SiO₂/largely crystalline HfO₂ with an oxide layer of Cs", "family": "dipole layers between amorphous silica and largely crystalline hafnia", "design": {"dopant": "Cs", "codopant": null, "share": 50}, "added_cations_1e14_per_cm2": {"Cs": 7.26}, "method": "Learned potentials made this structure. NEP89 quenched the two films, and PET-MAD relaxed them, and then, with every mass set to 25 u, melted the middle of the stack at 5000 K, held it at 3200 K for 4.5 ps, cooled it to 1400 K in 9 ps and then to 100 K, and relaxed it. r²SCAN at 500 eV (PAW, Γ point, dipole correction) then relaxed it for up to 12 steps, towards 0.12 eV/Å. Atoms tagged 0 stayed where the potentials put them, and those tagged 2 moved as one body. The undoped stacks' and crystalline oxides' values were calculated beforehand in the DFT code, with the same PAW files. A threshold shift is the vacuum step of a blank, which is the same stack with a layer of HfO₂, less this stack's.", "check_against_measurements": "This method missed its check: for six elements, differences between mean shifts were 0.32 V off, where 0.25 was allowed and predicting no change gives 0.44. That supports a large change's direction, and not its size. The other quantities are unchecked. No measured shift was compared for Cs.", "limits": "There is no silicon channel, gate metal or fixed charge, and the layer was put at the interface by hand. The potentials have no explicit long-range electrostatics. PET-MAD's energies favour large dipoles more than r²SCAN's do, so it probably exaggerates differences between layers. The slab's free faces can set its gap. The melt's height is fixed by an assumed volume for each oxide, which the added thickness mostly repeats.", "note": "This is one small glass. Its step scatters from glass to glass by 0.6 to 1.2 V, depending on the layer, so only the mean of many is a prediction. A state's shares are as the DFT code divides it among the atoms, and another division would give other shares.", "zero_of_the_shifts": "The blank only adds HfO₂ to HfO₂, which should shift nothing, yet its vacuum step lies 0.26 ± 0.05 V from that of the stack with no layer, for an unknown cause. So the zero of these shifts is unsure by about that much, and those from the blank were mostly more negative than the measured ones.", "threshold_shift_of_all_cells_V": {"mean": -2.41, "standard_error": 0.131, "cells": 118, "mean_from_the_stack_with_no_layer": -2.133}, "r2SCAN": {"vacuum_step_hafnia_less_silica_eV": 0.204, "slab_gap_eV": 3.244, "highest_filled_state_shares": {"Si": 0.0, "O": 0.92, "Hf": 0.04, "Cs": 0.04}, "lowest_empty_state_shares": {"Si": 0.27, "O": 0.64, "Hf": 0.01, "Cs": 0.09}, "threshold_shift_V": -1.577, "largest_force_left_eV_per_angstrom": 0.092, "dopants": {"Cs": {"effective_coordination_number": 5.21, "oxygen_bond_angstrom": 3.086, "share_of_its_oxygens_on_Si": 0.53, "share_of_its_oxygens_on_Hf": 0.57}}, "Si_O_Si_bridges": 45, "oxygens_on_one_Si": 6, "O_O_bonds": 0}, "structure_from_the_learned_potentials": {"cell_angstrom": [10.5, 10.5, 30.0], "elements": "Si Si Si O Si O Si O O O O Si Si Si Si O O Si O Si Si O O Si O Si O O Si O O Si O Si O Si Si O Si Si Si O O O O O O O O Si O O O O Si O O O O O O O O O O O O O O O O O O Hf Hf O O O O O O O O O Hf O O O O O O O O Hf O O O Hf O Hf O O Hf O Hf Hf Hf O O O Hf O O Hf Hf O O Hf O O Hf Hf O O O Hf Hf O O Hf Hf O Hf O O O O Hf Hf O O Hf O O Cs Cs Cs Cs O Cs Cs Cs Cs O O O", "tags": "101111000111011101011101101001101000010001110000010101001001000001010111211112112111222122212111221211221122222222112222112121111211212112121221111111111111", "positions_angstrom": [[1.665, 0.977, 10.947], [4.583, 10.281, 5.966], [3.768, 5.754, 10.755], [1.009, 1.244, 14.792], [0.166, 1.078, 16.233], [8.363, 3.932, 9.908], [7.96, 3.932, 8.351], [3.571, 0.845, 5.208], [2.392, 4.998, 7.47], [8.474, 2.873, 12.451], [6.281, 7.118, 9.531], [7.518, 7.562, 10.551], [2.43, 1.911, 5.725], [2.498, 3.378, 11.815], [4.996, 3.131, 10.222], [2.789, 0.721, 9.713], [4.439, 0.126, 7.568], [6.106, 6.076, 12.651], [9.932, 1.533, 7.224], [7.633, 3.531, 11.325], [9.602, 9.901, 10.256], [4.622, 6.479, 11.906], [4.771, 2.489, 8.746], [2.353, 1.469, 13.885], [3.127, 6.655, 9.576], [3.667, 1.329, 8.37], [0.06, 8.687, 9.769], [2.744, 3.464, 5.296], [8.448, 7.494, 6.522], [0.269, 0.148, 11.126], [2.241, 3.079, 13.381], [3.612, 7.319, 6.253], [6.019, 5.844, 14.181], [7.721, 10.218, 5.784], [0.664, 5.128, 5.604], [2.115, 6.365, 8.301], [6.062, 6.389, 7.991], [6.384, 2.566, 10.777], [2.249, 4.91, 5.845], [8.604, 1.15, 8.078], [9.87, 1.815, 5.62], [3.937, 2.726, 11.392], [1.385, 2.589, 10.923], [8.844, 6.691, 10.16], [9.361, 3.34, 5.283], [0.924, 1.578, 5.155], [7.606, 2.42, 7.893], [9.434, 7.773, 7.8], [8.337, 8.736, 5.482], [10.002, 7.281, 9.19], [4.711, 6.505, 7.131], [2.524, 4.954, 11.482], [7.852, 10.403, 7.397], [8.172, 9.123, 10.641], [9.651, 4.77, 6.026], [9.295, 4.494, 7.599], [0.677, 6.229, 8.999], [6.132, 10.405, 5.439], [3.072, 6.178, 5.196], [4.735, 4.707, 9.973], [4.128, 8.732, 5.666], [7.008, 7.414, 7.216], [8.808, 6.131, 5.692], [6.715, 4.896, 7.981], [2.352, 7.602, 7.262], [3.711, 1.138, 14.576], [8.712, 0.802, 5.041], [2.312, 0.644, 12.415], [2.51, 1.845, 7.352], [9.03, 0.72, 9.536], [6.999, 7.402, 12.078], [6.813, 4.875, 11.802], [8.722, 1.648, 24.886], [0.362, 5.183, 19.256], [8.382, 10.269, 20.767], [1.822, 6.543, 19.796], [10.329, 7.375, 14.981], [8.691, 3.398, 22.932], [1.004, 1.761, 17.444], [4.67, 3.008, 19.036], [1.037, 8.634, 24.959], [1.653, 10.374, 19.435], [7.343, 1.81, 20.521], [4.251, 5.173, 21.191], [4.846, 5.136, 23.416], [8.725, 8.64, 24.895], [8.689, 10.387, 22.939], [10.473, 5.566, 17.36], [5.966, 3.389, 23.119], [3.476, 1.64, 24.898], [8.694, 6.898, 22.93], [4.672, 1.574, 21.286], [0.721, 6.892, 23.13], [3.541, 3.269, 20.638], [6.677, 1.305, 17.34], [9.963, 5.157, 21.267], [3.477, 8.631, 24.886], [7.435, 6.889, 24.512], [8.218, 8.613, 16.966], [10.101, 5.144, 23.417], [7.161, 10.165, 19.155], [1.184, 8.148, 17.805], [7.43, 3.393, 24.512], [3.442, 6.869, 22.938], [8.46, 6.841, 20.878], [0.747, 8.558, 19.697], [10.102, 8.639, 23.429], [3.436, 10.393, 22.941], [3.437, 3.38, 22.932], [3.475, 5.127, 24.892], [10.102, 1.641, 23.424], [1.035, 1.642, 24.954], [1.032, 5.142, 24.95], [7.433, 10.391, 24.52], [3.248, 10.414, 20.788], [7.402, 8.46, 20.945], [0.714, 3.391, 23.133], [2.186, 10.387, 24.529], [6.286, 8.637, 24.944], [0.715, 10.389, 23.146], [8.506, 3.422, 20.834], [5.816, 1.313, 19.163], [6.28, 5.14, 24.941], [9.642, 0.066, 19.136], [8.722, 5.148, 24.883], [10.08, 7.599, 16.82], [8.354, 0.025, 17.493], [9.703, 3.366, 19.232], [4.388, 10.441, 19.154], [2.185, 6.883, 24.523], [3.369, 7.027, 20.985], [2.128, 8.653, 21.169], [4.845, 1.641, 23.422], [9.889, 8.764, 21.291], [6.283, 1.646, 24.945], [2.187, 1.716, 20.928], [4.603, 8.56, 21.249], [4.853, 8.635, 23.419], [0.674, 1.724, 19.545], [5.961, 10.39, 23.135], [9.884, 1.651, 21.269], [2.186, 3.387, 24.521], [5.967, 6.886, 23.121], [7.492, 5.13, 20.384], [2.952, 3.945, 16.641], [4.803, 9.688, 11.822], [7.85, 4.217, 17.032], [9.122, 9.524, 13.785], [9.128, 1.624, 16.195], [3.097, 9.789, 16.674], [5.873, 7.791, 18.474], [10.159, 5.099, 13.396], [6.336, 2.297, 14.374], [1.824, 3.728, 19.491], [10.326, 10.006, 16.463], [9.65, 7.08, 19.288]]}, "structure_after_r2SCAN": {"cell_angstrom": [10.5, 10.5, 30.0], "elements": "Si Si Si O Si O Si O O O O Si Si Si Si O O Si O Si Si O O Si O Si O O Si O O Si O Si O Si Si O Si Si Si O O O O O O O O Si O O O O Si O O O O O O O O O O O O O O O O O O Hf Hf O O O O O O O O O Hf O O O O O O O O Hf O O O Hf O Hf O O Hf O Hf Hf Hf O O O Hf O O Hf Hf O O Hf O O Hf Hf O O O Hf Hf O O Hf Hf O Hf O O O O Hf Hf O O Hf O O Cs Cs Cs Cs O Cs Cs Cs Cs O O O", "tags": "101111000111011101011101101001101000010001110000010101001001000001010111211112112111222122212111221211221122222222112222112121111211212112121221111111111111", "positions_angstrom": [[1.722, 0.982, 10.952], [4.583, 10.281, 5.966], [3.782, 5.793, 10.729], [1.365, 1.305, 14.821], [0.635, 1.166, 16.311], [8.376, 3.962, 9.9], [7.96, 3.932, 8.351], [3.571, 0.845, 5.208], [2.392, 4.998, 7.47], [8.493, 2.939, 12.455], [6.295, 7.133, 9.518], [7.518, 7.585, 10.555], [2.43, 1.911, 5.725], [2.518, 3.425, 11.751], [5.024, 3.187, 10.188], [2.815, 0.722, 9.699], [4.439, 0.126, 7.568], [6.1, 6.12, 12.644], [9.932, 1.533, 7.224], [7.65, 3.592, 11.328], [9.634, 9.912, 10.27], [4.619, 6.485, 11.903], [4.771, 2.489, 8.746], [2.61, 1.55, 13.819], [3.135, 6.687, 9.547], [3.667, 1.329, 8.37], [0.073, 8.695, 9.759], [2.744, 3.464, 5.296], [8.448, 7.494, 6.522], [0.322, 0.157, 11.117], [2.355, 3.14, 13.327], [3.612, 7.319, 6.253], [6.044, 5.888, 14.176], [7.721, 10.218, 5.784], [0.664, 5.128, 5.604], [2.115, 6.365, 8.301], [6.062, 6.389, 7.991], [6.41, 2.621, 10.749], [2.249, 4.91, 5.845], [8.604, 1.15, 8.078], [9.87, 1.815, 5.62], [3.956, 2.778, 11.33], [1.408, 2.588, 10.908], [8.84, 6.712, 10.159], [9.361, 3.34, 5.283], [0.924, 1.578, 5.155], [7.606, 2.42, 7.893], [9.434, 7.773, 7.8], [8.337, 8.736, 5.482], [10.003, 7.288, 9.199], [4.711, 6.505, 7.131], [2.515, 4.989, 11.399], [7.852, 10.403, 7.397], [8.201, 9.141, 10.654], [9.651, 4.77, 6.026], [9.295, 4.494, 7.599], [0.671, 6.232, 8.982], [6.132, 10.405, 5.439], [3.072, 6.178, 5.196], [4.751, 4.758, 9.919], [4.128, 8.732, 5.666], [7.008, 7.414, 7.216], [8.808, 6.131, 5.692], [6.715, 4.896, 7.981], [2.352, 7.602, 7.262], [4.049, 1.289, 14.372], [8.712, 0.802, 5.041], [2.417, 0.673, 12.396], [2.51, 1.845, 7.352], [9.053, 0.718, 9.529], [6.982, 7.445, 12.07], [6.805, 4.925, 11.779], [9.368, 1.742, 24.897], [0.976, 5.266, 19.271], [9.006, 10.359, 20.802], [2.434, 6.653, 19.781], [10.71, 7.381, 15.038], [9.338, 3.493, 22.942], [1.588, 1.809, 17.456], [5.285, 3.128, 19.029], [1.683, 8.728, 24.97], [2.233, 10.455, 19.474], [7.966, 1.934, 20.532], [4.861, 5.268, 21.189], [5.492, 5.23, 23.427], [9.371, 8.734, 24.906], [9.335, 10.481, 22.95], [11.029, 5.624, 17.377], [6.612, 3.484, 23.13], [4.122, 1.735, 24.909], [9.341, 6.992, 22.941], [5.297, 1.666, 21.268], [1.368, 6.986, 23.141], [4.156, 3.378, 20.639], [7.165, 1.358, 17.369], [10.608, 5.264, 21.268], [4.123, 8.725, 24.897], [8.082, 6.983, 24.523], [8.708, 8.679, 17.032], [10.748, 5.238, 23.428], [7.718, 10.267, 19.229], [1.744, 8.271, 17.766], [8.076, 3.488, 24.523], [4.089, 6.964, 22.949], [9.095, 6.942, 20.895], [1.374, 8.622, 19.699], [10.748, 8.733, 23.44], [4.082, 10.487, 22.952], [4.083, 3.474, 22.943], [4.121, 5.221, 24.903], [10.748, 1.736, 23.435], [1.681, 1.736, 24.965], [1.678, 5.236, 24.961], [8.079, 10.485, 24.531], [3.836, 10.501, 20.813], [8.031, 8.544, 20.971], [1.36, 3.486, 23.144], [2.833, 10.482, 24.54], [6.932, 8.731, 24.954], [1.361, 10.483, 23.157], [9.143, 3.511, 20.873], [6.376, 1.396, 19.24], [6.927, 5.234, 24.952], [10.205, 0.182, 19.152], [9.368, 5.242, 24.894], [10.586, 7.674, 16.884], [8.852, 0.106, 17.549], [10.33, 3.457, 19.259], [4.949, 10.523, 19.163], [2.831, 6.978, 24.534], [3.99, 7.126, 21.0], [2.74, 8.731, 21.188], [5.491, 1.735, 23.433], [10.518, 8.847, 21.288], [6.929, 1.741, 24.956], [2.807, 1.821, 20.931], [5.221, 8.652, 21.257], [5.499, 8.729, 23.43], [1.282, 1.814, 19.571], [6.607, 10.485, 23.146], [10.514, 1.745, 21.285], [2.832, 3.482, 24.532], [6.614, 6.98, 23.132], [8.135, 5.22, 20.4], [3.404, 4.084, 16.614], [5.217, 10.161, 12.033], [8.223, 4.303, 17.39], [9.517, 9.514, 13.868], [9.633, 1.786, 16.356], [3.633, 9.978, 16.672], [6.411, 7.889, 18.517], [10.299, 4.738, 14.099], [6.576, 2.643, 14.621], [2.448, 3.829, 19.484], [10.768, 10.097, 16.488], [10.253, 7.179, 19.269]]}, "run_times": ["melt and quench of 2 cells with the learned potential PET-MAD, 64 runs (156 atoms): 2,062 to 5,764 s each on 4 vCPUs (AMD EPYC, Intel Xeon).", "r²SCAN relaxation, 125 runs (156 atoms): 145 to 1,074 s each on 16 vCPUs (AMD EPYC, Intel Xeon).", "HSE06 single point, 4 runs (156 atoms): 440 to 993 s each on 16 vCPUs (AMD EPYC, Intel Xeon)."]}